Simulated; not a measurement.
{"formula": "NiPtF6", "space_group": "R-3", "property": "orbital make-up of the electronic states", "method": {"name": "r²SCAN+U (U = 2.4 eV on Ni), with Löwdin's projections of the states", "program": "our DFT code", "known_error": "In our tests on eleven compounds of Cr to Ni, VASP's U, which acts on other orbitals than our DFT code's, gave the d states 1 to 9 points more of the valence edge, in one made the lowest empty state another band's, and moved the d states' centre up by up to 0.4 eV and the anion's p down by up to 0.6 in the five where those were compared, while another choice of orbitals often changes a share by 10 to 60% of itself."}, "notes": ["Our DFT code projects the states on free atoms' orbitals, made orthogonal by Löwdin's method, and our own script averages over energy, so counts and shares are approximate.", "A shell's centre is the mean energy of the middle 80% of its filled states, over all its element's atoms, and its marks are the means around their 10% and 90% points. Its count includes its share of the bonds, so a formally empty shell has one too.", "What a shell has below the lowest energy that is counted, as in the 2s bands of N, O and F, is left out, so its count can be short.", "Energies are from the valence-band top, and states are counted down to −12 eV. A shell may have gaps between its marks, so its centre is a mean and needn't be a level. Weight in a distant band can pull a mark far out, and the centre too.", "The U lowers the filled states of the shell that it acts on and raises the empty ones, so these figures depend on its size.", "The shares of the highest filled and the lowest empty state are means over any states that are degenerate with them. Those within 0.3 eV can differ, since a flatter band nearby can outweigh that state.", "The rest of the states lies in shells that aren't named, such as most elements' outer s, or in no orbital, as between the atoms. Most metals' empty p shells aren't projected on, so their neighbours' counts and shares take in part of that weight.", "These states are calculated without spin–orbit coupling, which would split Pt 5d.", "The remaining notes are on the crystal's structure and ground state.", "In our tests on five chlorides and bromides, the gap in r²SCAN with a U was up to 1.5 eV too narrow. We have tested no fluoride, whose gap may be several eV too narrow.", "With spin–orbit coupling a gap in r²SCAN+U is usually too narrow, so it needn't be nearer the real one than the gap without.", "r²SCAN+U can choose the wrong magnetic order, or give one to a crystal that really has none."], "structure": {"cell": {"a": 4.923, "c": 13.672}, "sites": [["Ni", "3a", 0, 0, 0], ["Pt", "3b", 0, 0, 0.5], ["F", "18f", 0.0062, 0.3499, 0.2492]], "relaxed_in": "r²SCAN+U (U = 2.4 eV on Ni)", "starting_structure": "a measured one from the Crystallography Open Database"}, "values": {"filled_shells": {"Ni 3d": {"electrons_per_atom": 8.1, "centre_eV": -2.28, "lower_mark_eV": -5.2, "upper_mark_eV": -1.0}, "Pt 5d": {"electrons_per_atom": 7.4, "centre_eV": -3.2, "lower_mark_eV": -6.8, "upper_mark_eV": -0.2}, "F 2p": {"electrons_per_atom": 5.6, "centre_eV": -3.73, "lower_mark_eV": -6.3, "upper_mark_eV": -1.3}}, "shares_within_0.3_eV_of_the_valence_band_top_percent": {"Pt 5d": 46, "F 2p": 45, "Ni 3d": 7, "the rest": 1}, "shares_within_0.3_eV_of_the_conduction_band_bottom_percent": {"Pt 5d": 54, "F 2p": 34, "Ni 3d": 6, "the rest": 7}, "shares_of_the_highest_filled_state_percent": {"F 2p": 50, "Pt 5d": 44, "Ni 3d": 5, "the rest": 1}, "shares_of_the_lowest_empty_state_percent": {"Pt 5d": 55, "F 2p": 34, "the rest": 10}, "other_spins_edge_below_the_valence_band_top_eV": 0.06, "other_spins_edge_above_the_conduction_band_bottom_eV": 0.01, "top_and_bottom_have_opposite_spins": false}, "ground_state": {"method": "r²SCAN+U", "program": "our DFT code", "energy_above_hull_meV_per_atom": 0, "magnetic_order": "ferromagnetic"}, "run_times": {"this_property": ["Our DFT code, r²SCAN+U single point with density of states (8 atoms, 6×6×6 k-mesh, 14×14×14 k-mesh for the density of states, spin-polarised): 29 s on 16 vCPUs (AMD EPYC)."]}}